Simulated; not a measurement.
{"formula": "TiTaO4", "space_group": "I4_1md", "property": "piezoelectric response", "method": {"name": "PBEsol+U (U = 4 eV on Ti), from the Berry phases and stresses of strained cells, the Born charges and the vibrations at Γ, at 0 K, in its magnetic order and averaged over that order's domains", "program": "dft", "known_error": "In our tests of r²SCAN on three crystals like wurtzite, d₃₃ was 2 to 20% from the measured one, and a soft crystal's coefficients, or those whose electrons' and atoms' parts largely cancel, can be much further off; none of those tests was in PBEsol+U."}, "notes": ["The coefficients are the independent ones of one structural domain, in Voigt's notation, with x along a and y in the plane of a and b. e is for a held strain, and d for a free crystal.", "The values leave out spin–orbit coupling.", "The remaining notes are on the crystal's structure and ground state.", "r²SCAN+U can choose the wrong magnetic order, or give one to a crystal that really has none.", "A U can give moments to a compound with one d electron that really has none, as it does the metal SrVO₃, and VO₂, whose ions really pair."], "structure": {"cell": {"a": 6.655, "c": 6.192}, "sites": [["Ti", "4a", 0, 0, 0], ["Ta", "4a", 0, 0, 0.4887], ["O", "8b", 0, 0.1981, 0.7373], ["O", "8b", 0, 0.2017, 0.2631]], "relaxed_in": "r²SCAN+U (U = 1.4 eV on Ti)", "starting_structure": "a calculated one from the Materials Project"}, "values": {"largest_longitudinal_e_C_per_m2": 0.36, "largest_longitudinal_d_pC_per_N": 1.5, "largest_shear_d_pC_per_N": 3.3, "size_of_hydrostatic_d_pC_per_N": 0.6, "largest_longitudinal_g_mV_m_per_N": 5.8, "largest_thickness_coupling_k2_percent": 0.2, "largest_shear_thickness_coupling_k2_percent": 0.2, "largest_clamped_film_e31f_C_per_m2": 0.26, "largest_harvesting_figure_GPa": 0.2, "e_C_per_m2": {"e15": -0.31, "e31": -0.02, "e33": -0.34}, "d_pC_per_N": {"d15": -3.3, "d31": 0.3, "d33": -1.2}, "elastic_constants_GPa": {"C11": 460, "C12": 33.5, "C13": 151, "C33": 365, "C44": 93.3, "C66": 40.3}}, "ground_state": {"method": "r²SCAN+U", "program": "dft", "energy_above_hull_meV_per_atom": 0, "magnetic_order": "antiferromagnetic"}, "notes_on_the_results": {"notes": ["Perturbation theory here doesn't take r²SCAN+U with spin, so the crystal was relaxed again in PBEsol+U, with a U of 4 eV on Ti. These results are for that crystal, and the structure that is given is the one from which it began. The new cell is 0.2% larger, and its gap on the k-mesh is 2.11 eV. Part of any difference from a crystal whose values are in another functional is then the functional's.", "The longitudinal e is largest in size along any direction 32° from c, at −0.36 C/m². Of that, 0.00 comes from the electrons with the atoms held, and −0.36 from the atoms' shifts, to which the vibration at 593 cm⁻¹ (96% O, by kinetic energy) gives −0.22.", "A plate's most nearly longitudinal thickness vibration has a coupling k² of up to 0.2%, with the plate's normal along c. Along it, the static permittivity with the cell held is 23.5, and the stiffness against stretching is 365 GPa. A shear thickness vibration's k² is up to 0.2%, with the normal along any direction normal to c.", "In a film that its substrate holds in the plane, the transverse coefficient e₃₁,f, which is the charge on its faces for a stretch in the plane, is up to 0.26 C/m² in size, with the film's normal along (x, y, z) = (0.55, 0.55, 0.63). The harvesting figure e₃₁,f²/ε is up to 0.2 GPa, with the normal along (x, y, z) = (0.52, 0.52, 0.69), where the film's relative permittivity is 36.2.", "In size, the largest longitudinal d is 1.5 pC/N, along any direction 41° from c. The largest voltage coefficient g of a plate with electrodes on its faces, which is d over the free crystal's permittivity, both along its normal, is 5.8 mV m/N, along c. The largest shear coefficient of any cut is 3.3 pC/N in size, with the field along any direction normal to c, and the shear in a plane that contains the field. The hydrostatic coefficient, which is the polarisation that an equal pressure on all sides gives, is 0.6 pC/N in size. For a field along the polar axis, in whichever sense gives the larger result, the least of the three principal strain coefficients is −0.3 pC/N. That is no further from zero than its error of 0.8 pC/N, so its sign isn't settled."]}, "run_times": {"this_property": ["PBEsol+U single point, 4 runs (24 atoms, spin-polarised): from 20 s (18 k-points, light settings) to 84 s (32 k-points) on 4 vCPUs (Intel Xeon), summing to 3.1 min.", "PBEsol+U single point (24 atoms, 128 k-points, spin-polarised): 60 s on 16 vCPUs (AMD EPYC).", "PBEsol+U search for the lowest filling of the orbitals, 2 runs (24 atoms, 16 k-points, spin-polarised, light settings): 15 s to 2.0 min each on 4 vCPUs (Intel Xeon).", "PBEsol+U relaxation (24 atoms, 32 k-points, spin-polarised, 5 steps): 52 s on 16 vCPUs (Intel Xeon).", "PBEsol+U single point with band energies, 2 runs (24 atoms, 128 k-points, spin-polarised): 42 s (bands at 46 k-points) and 52 s (bands at 88 k-points) on 16 vCPUs (AMD EPYC).", "PBEsol+U DFPT Γ-point phonons, permittivity and Born charges with their ground state (24 atoms, 63 k-points, 256-point k-mesh for the field's response in a reduced basis, spin-polarised): 16 min on 32 vCPUs (AMD EPYC).", "PBEsol+U single point with Berry-phase polarisation, 9 runs (24 atoms, 75 k-points, spin-polarised): 45 s to 2.4 min each on 16 vCPUs, summing to 13 min.", "Together these used 13 vCPU-hours."]}}